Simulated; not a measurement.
{"formula": "KAu4In2", "space_group": "I4/mcm", "property": "plasma frequency and Fermi velocity", "method": {"name": "r²SCAN", "program": "The DFT code and BoltzTraP2 26.3.1", "known_error": "In our tests on 28 metals, its plasma frequencies missed the measured ones by 13% in the median and were mostly too high, most of all in the magnets Fe and FeSn, at 1.7 and 2.6 times the measured."}, "notes": ["BoltzTraP2 interpolated the bands from 3078 irreducible k-points. The sums over the Fermi surface are at 300 K, without spin–orbit coupling. The plasma frequency is Drude's, unscreened. All electrons are taken to have one mean free path λ, which isn't calculated. Correlations that make electrons heavier are left out."], "structure": {"cell": {"a": 8.735, "c": 8.426}, "sites": [["K", "4a", 0, 0, 0.25], ["Au", "16l", 0.1512, 0.6512, 0.1651], ["In", "8h", 0.3553, 0.8553, 0]], "relaxed_in": "r²SCAN", "starting_structure": "a measured one from the Crystallography Open Database"}, "values": {"plasma_frequency_eV": 5.11, "rms_fermi_velocity_1e5_m_per_s": 9.31, "resistivity_times_mean_free_path_1e-16_ohm_m2": 18.7, "lowest_plasma_frequency_eV": 4.01, "highest_plasma_frequency_eV": 6.79, "resistivity_times_mean_free_path_along_best_axis_1e-16_ohm_m2": 11.0, "resistivity_times_mean_free_path_along_worst_axis_1e-16_ohm_m2": 29.0}, "ground_state": {"method": "r²SCAN", "program": "dft", "energy_above_hull_meV_per_atom": 0, "magnetic_order": "none"}, "notes_on_the_results": {"notes": ["The plasma frequency is 4.01 eV in the ab plane and 6.79 along c, with a root mean square of 5.11. On their own k-mesh, these sums have 0.26 states per eV and atom at the Fermi level.", "The resistivity times λ is 29.0 × 10⁻¹⁶ Ω m² in the ab plane and 11.0 along c, with a harmonic mean of 18.7."]}, "run_times": {"this_property": ["r²SCAN single point with band energies, 15 runs (14 atoms, 192 k-points): from 11 s (bands at 36 k-points) to 93 s (bands at 769 k-points) on 16 vCPUs (AMD EPYC), summing to 12 min.", "BoltzTraP2, band interpolation and Boltzmann transport, 6 runs (14 atoms): from 7 s (6 bands, 36 irreducible k-points) to 1.8 min (6 bands, 3,078 irreducible k-points) on 4 vCPUs (AMD EPYC), summing to 2.9 min.", "Together these used 3.5 vCPU-hours."]}}